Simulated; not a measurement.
{"formula": "KLaSiS4", "space_group": "P2_1/m", "property": "spin–orbit splittings at the band edges", "method": {"name": "r²SCAN with spin–orbit coupling", "program": "dft", "known_error": "In our tests on 11 semiconductors with no atom heavier than tellurium, r²SCAN's split-off energies were typically 5% under the measured ones (in Carrier and Wei, arXiv:cond-mat/0403409), while its gaps are usually too narrow, and its spin splittings have had only one test against measurement (Sakano et al., arXiv:1205.3005)."}, "notes": ["The bands, and so the gap, were made self-consistent with spin–orbit coupling, with no atom moved.", "The crystal has an inversion, which with time reversal keeps every level twofold, so no band's spins are split.", "Coordinates of k are in the reciprocal axes of the conventional cell.", "The remaining notes are on the crystal's structure and ground state.", "The gap in r²SCAN+rVV10 is typically 20 to 30% too narrow, by our tests."], "structure": {"cell": {"a": 6.564, "b": 6.571, "c": 8.604, "beta": 107.51}, "sites": [["K", "2e", 0.2218, 0.25, 0.4326], ["La", "2e", 0.267, 0.25, 0.9476], ["Si", "2e", 0.7103, 0.25, 0.8092], ["S", "2e", 0.8898, 0.25, 0.0619], ["S", "2e", 0.906, 0.25, 0.6564], ["S", "4f", 0.5002, 0.0024, 0.2317]], "relaxed_in": "r²SCAN+rVV10", "starting_structure": "a calculated one from the Materials Project"}, "values": {"r²SCAN_gap_without_the_coupling_eV": 3.0, "r²SCAN_gap_with_the_coupling_eV": 3.0, "valence_top_at": "Γ", "conduction_bottom_at": "near k = (0.44, 0, −0.06)", "valence_spin_splitting_meV": 0, "valence_spin_splitting_coefficient_α_eV_Å": 0, "conduction_spin_splitting_meV": 0, "conduction_spin_splitting_coefficient_α_eV_Å": 0}, "ground_state": {"method": "r²SCAN+rVV10", "program": "dft", "energy_above_hull_meV_per_atom": 0, "magnetic_order": "none"}, "notes_on_the_results": {"notes": ["Without the coupling, neither edge is a threefold level that lies clear of the other bands, so no split-off energy is given."]}, "run_times": {"this_property": ["r²SCAN single point (14 atoms, 24 k-points): 7 s on 4 vCPUs (AMD EPYC).", "r²SCAN single point (14 atoms, 120 k-points): 8 s on 16 vCPUs (AMD EPYC).", "r²SCAN single point with band energies (14 atoms, 24 k-points, bands at 76 k-points): 9 s on 16 vCPUs (AMD EPYC).", "r²SCAN single point with band energies (14 atoms, 24 k-points, bands at 21 k-points): 11 s on 4 vCPUs (AMD EPYC).", "r²SCAN+SOC single point with band energies (14 atoms, 24 k-points, with a search for the band edges over many further k-points): 14 s on 16 vCPUs (AMD EPYC).", "Together these used 9.5 vCPU-minutes."]}}